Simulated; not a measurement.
{"formula": "Bi2Ti4O11", "space_group": "C2/m", "property": "thermal expansion", "method": {"name": "harmonic phonons by finite displacements in r²SCAN", "program": "Our DFT code for the forces and phonopy 4.13 for the interpolation, with our own scripts for the force constants and sums", "known_error": "In our tests of r²SCAN, 11 of 136 crystals with a measured structure had an imaginary mode, and in 7 crystals whose lowest mode was at 20i to 73i cm⁻¹, VASP's lay within 9 cm⁻¹ of it."}, "notes": ["The vibrations are calculated without spin–orbit coupling, which can shift them with such heavy atoms."], "structure": {"cell": {"a": 14.724, "b": 3.777, "c": 10.165, "beta": 132.8}, "sites": [["Bi", "4i", 0.3897, 0, 0.1401], ["Ti", "4i", 0.1191, 0, 0.5331], ["Ti", "4i", 0.1618, 0, 0.2184], ["O", "2a", 0, 0, 0], ["O", "4i", 0.0633, 0, 0.6684], ["O", "4i", 0.1254, 0, 0.3551], ["O", "4i", 0.2094, 0, 0.0501], ["O", "4i", 0.2995, 0, 0.7601], ["O", "4i", 0.3547, 0, 0.4291]], "relaxed_in": "r²SCAN", "starting_structure": "a calculated one from the Materials Project"}, "values": {"mean_linear_expansion_at_300_K_1e-6_per_K": null}, "ground_state": {"method": "r²SCAN", "program": "our DFT code", "energy_above_hull_meV_per_atom": 0, "magnetic_order": "none"}, "notes_on_the_results": {"notes": ["No expansion was calculated, since the quasi-harmonic approximation needs every phonon to be real.", "There are imaginary modes at 5 of the 6 wavevectors that were calculated. The lowest calculated mode is 51i cm⁻¹ at Γ. It has 46% of its kinetic energy on Bi, 34% on O and 20% on Ti, and moves the atoms mostly along b. O moves furthest. So the crystal would distort at 0 K, unless zero-point motion prevents it. Heat can make such a structure stable, which harmonic phonons can't show.", "The remaining notes are on the crystal's structure and ground state.", "Without spin–orbit coupling, a wide gap in r²SCAN of an oxide of Bi is typically within about 10% of the measured edge of absorption."]}, "run_times": {"this_property": ["Our DFT code, r²SCAN single point (17 atoms, 96 k-points): 12 s on 4 vCPUs (AMD EPYC).", "Our DFT code, r²SCAN single point, 146 runs: from 8 s (17 atoms, 96 k-points) to 44 s (34 atoms, 48 k-points) on 16 vCPUs (AMD EPYC), summing to 54 min.", "Our DFT code, r²SCAN DFPT permittivity and Born charges with their ground state (17 atoms, 81 k-points, further k-points of its own for the field's response): 10 s on 16 vCPUs (AMD EPYC).", "phonopy, phonon spectrum and thermal properties from given force constants (17 atoms): 9 s on 4 vCPUs (AMD EPYC).", "phonopy, phonon density of states from given force constants (17 atoms): 4 s on 4 vCPUs (AMD EPYC).", "Together these used 14 vCPU-hours."]}}